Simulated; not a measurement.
{"series": "Permittivity and gap: perovskite ATiO₃ with 4 Y for A and 4 Al for Ti in 8 formula units, with its cations in a quasi-random order, stress-free", "what_changes": "A", "about": "These values are gathered from the members' own records, and the series may have further members that aren't given here. A pair of members is compared in the methods that have both. The methods disagree on it if two put it in opposite orders, each by more than any stated margin, and it's otherwise too close to tell if one is within that margin. Signs are counted likewise. A percentage is null where the mean size is within the margin. Agreement between methods doesn't show that they're right.", "quantities": [{"quantity": "1000 over the mean static permittivity", "methods_and_checks": [{"for": ["Ba"], "about": "DFT in VASP at 0 K, in small ordered cells, from structures that the learned potential PET-MAD proposed. Each functional has its own relaxations. A ferroelectric cell's permittivity is that of one frozen domain. So a dopant or strain that makes it more polar can lower it here, and yet raise it at room temperature, by bringing the Curie point nearer. No such permittivity has a check against measurements. Of the checks against measurements that bear on such cells, r²SCAN+rVV10 passed 2 and missed 3, as the members' records say. It missed the check of changes with doping and alloying. A doped cell is one arrangement in one shape of cell, either of which can decide the sign of a change."}, {"for": ["Ca"], "about": "DFT in VASP at 0 K, in small ordered cells, from structures that the learned potential PET-MAD proposed. Each functional has its own relaxations. A ferroelectric cell's permittivity is that of one frozen domain. So a dopant or strain that makes it more polar can lower it here, and yet raise it at room temperature, by bringing the Curie point nearer. No such permittivity has a check against measurements. Of the checks against measurements that bear on such cells, r²SCAN+rVV10 passed 2 and missed 3, as the members' records say. It missed the check of changes with doping and alloying. A doped cell is one arrangement in one shape of cell, either of which can decide the sign of a change. Undoped CaTiO₃'s permittivity in r²SCAN+rVV10 is about 290 to 590 along its axes, against a measured 170 at room temperature (quoted by Železný and others)."}, {"for": ["Sr"], "about": "DFT in VASP at 0 K, in small ordered cells, from structures that the learned potential PET-MAD proposed. Each functional has its own relaxations. A ferroelectric cell's permittivity is that of one frozen domain. So a dopant or strain that makes it more polar can lower it here, and yet raise it at room temperature, by bringing the Curie point nearer. No such permittivity has a check against measurements. Of the checks against measurements that bear on such cells, r²SCAN+rVV10 passed 2 and missed 3, as the members' records say. It missed the check of changes with doping and alloying. A doped cell is one arrangement in one shape of cell, either of which can decide the sign of a change. Undoped SrTiO₃ is slightly ferroelectric here in r²SCAN+rVV10 and PBEsol, but not in the LDA, so a change that undoes this can raise its permittivity. The real crystal isn't polar even when cold, because of its ions' quantum motion, which is left out here."}], "members": [{"member": "Ba", "note": "As the cell repeats, its added Y and Al atoms form an endless network of sites under 4 Å apart. Its own record lists a doubt."}, {"member": "Ca", "note": "As the cell repeats, its added Y and Al atoms form an endless network of sites under 4 Å apart. By formal charges, its ions' shifts give a polarisation in µC/cm² of 1.3 in r²SCAN+rVV10, 1.3 in PBEsol and 1.2 in the LDA. Its own record lists a doubt.", "r²SCAN+rVV10": 29.7, "PBEsol": 27.4, "LDA": 32.0}, {"member": "Sr", "note": "As the cell repeats, its added Y and Al atoms form an endless network of sites under 4 Å apart. By formal charges, its ions' shifts give a polarisation in µC/cm² of 2.9 in r²SCAN+rVV10, 1.9 in PBEsol and 1.9 in the LDA. Its own record lists a doubt.", "r²SCAN+rVV10": 21.9, "PBEsol": 20.6, "LDA": 25.3}]}, {"quantity": "the permittivity between fields of ±1 MV/cm along the most polarisable axis", "methods_and_checks": ["DFT in VASP at 0 K, in small ordered cells, from structures that the learned potential PET-MAD proposed. Each functional has its own relaxations. Of the checks against measurements that bear on such cells, r²SCAN+rVV10 passed none and missed 1, as the members' records say. A doped cell is one arrangement in one shape of cell, either of which can decide the sign of a change."], "members": [{"member": "Ba", "note": "As the cell repeats, its added Y and Al atoms form an endless network of sites under 4 Å apart. Its own record lists a doubt."}, {"member": "Ca", "note": "As the cell repeats, its added Y and Al atoms form an endless network of sites under 4 Å apart. Its own record lists a doubt.", "r²SCAN+rVV10": 35.8, "PBEsol": 38.8, "LDA": 32.6}, {"member": "Sr", "note": "As the cell repeats, its added Y and Al atoms form an endless network of sites under 4 Å apart. Its own record lists a doubt.", "r²SCAN+rVV10": 49.0, "PBEsol": 51.2, "LDA": 41.3}]}, {"quantity": "the gap, in eV", "methods_and_checks": ["DFT in VASP at 0 K, in small ordered cells, from structures that the learned potential PET-MAD proposed. Each functional has its own relaxations, but for the hybrids and any G₀W₀, which are on the r²SCAN+rVV10 structures. Of the checks against measurements that bear on such cells, HSE06 passed 1 and missed none, as the members' records say. A doped cell is one arrangement in one shape of cell, either of which can decide the sign of a change."], "members": [{"member": "Ba", "note": "As the cell repeats, its added Y and Al atoms form an endless network of sites under 4 Å apart. Its own record lists a doubt.", "r²SCAN+rVV10": 2.85, "PBEsol": 2.52, "LDA": 2.49, "HSE06": 4.02, "dielectric-dependent hybrid": 4.22}, {"member": "Ca", "note": "As the cell repeats, its added Y and Al atoms form an endless network of sites under 4 Å apart. Its own record lists a doubt.", "r²SCAN+rVV10": 3.13, "PBEsol": 2.79, "LDA": 2.8, "HSE06": 4.36, "dielectric-dependent hybrid": 4.63}, {"member": "Sr", "note": "As the cell repeats, its added Y and Al atoms form an endless network of sites under 4 Å apart. Its own record lists a doubt.", "r²SCAN+rVV10": 2.95, "PBEsol": 2.6, "LDA": 2.61, "HSE06": 4.16, "dielectric-dependent hybrid": 4.39}], "agreement": {"margin": 0.02, "all methods": {"on_each_member's_sign": {"agree": 3, "disagree": 0}, "on_each_pair's_order": {"agree": 3, "disagree": 0}}, "PBEsol against r²SCAN+rVV10": {"on_each_member's_sign": {"agree": 3, "disagree": 0}, "on_each_pair's_order": {"agree": 3, "disagree": 0}, "mean_difference": -0.34, "mean_absolute_difference_as_percent_of_the_mean_size": 11.4, "mean_absolute_difference_in_changes_between_members_as_percent_of_their_mean_size": 7.1}, "LDA against r²SCAN+rVV10": {"on_each_member's_sign": {"agree": 3, "disagree": 0}, "on_each_pair's_order": {"agree": 3, "disagree": 0}, "mean_difference": -0.343, "mean_absolute_difference_as_percent_of_the_mean_size": 11.5, "mean_absolute_difference_in_changes_between_members_as_percent_of_their_mean_size": 10.7}, "HSE06 against r²SCAN+rVV10": {"on_each_member's_sign": {"agree": 3, "disagree": 0}, "on_each_pair's_order": {"agree": 3, "disagree": 0}, "mean_difference": 1.2, "mean_absolute_difference_as_percent_of_the_mean_size": 40.4, "mean_absolute_difference_in_changes_between_members_as_percent_of_their_mean_size": 21.4}, "dielectric-dependent hybrid against r²SCAN+rVV10": {"on_each_member's_sign": {"agree": 3, "disagree": 0}, "on_each_pair's_order": {"agree": 3, "disagree": 0}, "mean_difference": 1.44, "mean_absolute_difference_as_percent_of_the_mean_size": 48.3, "mean_absolute_difference_in_changes_between_members_as_percent_of_their_mean_size": 46.4}}}]}